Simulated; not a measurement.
{"material": "Ni(111) on La₂O₃(0001) (A-type sesquioxide structure)", "family": "metal films on oxides and halides", "design": {"metal": "Ni(111)", "substrate": "La2O3(0001)"}, "interface": "Ni(111) on La₂O₃(0001) (A-type sesquioxide structure)", "metal_structure": "fcc", "model": "A clean film on a clean face, at 0 K. It is strained to a common cell with at least six of its atoms to a layer, and never to a smaller one or a multiple of that, even where the two lattices match, so it usually meets the face at many different sites. The work of adhesion is the work to part them, or twice the metal's surface energy if that is less. The contact angle follows from it by the Young–Dupré equation.", "method": "r²SCAN+rVV10 with PAW at 450 eV, in the DFT code. The learned potential PET-MAD searched for the face's reconstruction and the film's placing, and DFT relaxed the lowest that it found, with the ceramic's lower half held and the film's outer layers rigid. There is no dipole correction. Each material's crystal and surface energy, and an insulator's band edges, were calculated once beforehand, and aren't among this design's timed runs.", "check_against_measurements": {"summary": "The work of adhesion was compared with published wetting, mostly read at second hand (Harding 1970, Ogino 1973, Li 1992, Gladkikh 2015, and others). Nearly all is of liquid drops, whose works were divided by 0.78, the median ratio of the liquids' measured tensions to the calculated surface energies. On 46 pairs, changes were 0.73 J/m² off, against 0.84 for predicting none, but changes of substrate alone were no better than predicting none, and Fe, Co and Ni on silica came out about 1 J/m² too low. So the least change is supported only for a change of metal. A single contact angle, fitted to all pairs, does better, at 0.60. Pairs that reacted in the laboratory were left out, though some are allowed here, such as Ti on MgO. The angle was not scored, and the height and the barrier are unchecked. Three pairs that were found later, on Y₂O₃ and BaTiO₃, were missed by 0.4 to 0.6 J/m², and leave those figures nearly as they are. Only 16 of the listed crystals were compared, so the rest are unchecked, as are films of Sb, Bi and compounds.", "properties": {"work of adhesion": {"bar": "missed, with an error in a change of 0.73 J/m² where at most 0.45 was allowed, and 73% of signs right where 80% were needed", "least_change_taken_as_resolved": "0.8 J/m²"}}, "failed": {"a work of adhesion's change between two substrates": "an error in a change of 0.68 J/m², against a bar of 0.45 and 0.60 for predicting no change"}}, "known_limit": "The work to part is the strained film's, while the metal's surface energy is the unstrained one. The contact angle, the cap on the work of adhesion and any interface energy therefore mix the two, and may be biased where the strain changes the film's area by over 5%, as it does in this cell. The size of that bias wasn't calculated.", "warnings": ["The pair was screened for reactions by a potential with no spin, which can miss this metal's."], "caution": "Some of these results are doubtful; see the notes after them.", "work_of_adhesion_J_per_m2": 1.38, "work_to_part_J_per_m2": 1.38, "work_to_part_before_sides_relax_J_per_m2": 1.69, "work_to_part_by_PET_MAD_J_per_m2": 1.21, "given_back_as_sides_relax_J_per_m2": {"film": 0.18, "ceramic": 0.13}, "contact_angle_degrees": 116, "metal_surface_energy_J_per_m2": 2.47, "ceramic_surface_energy_mean_of_both_faces_J_per_m2": 0.98, "first_layer_above_highest_ceramic_atom_angstrom": 1.7, "first_layer_to_nearest_ceramic_atom": {"Ni–O": {"least_angstrom": 2.04, "mean_angstrom": 2.43, "film_atoms": 7, "film_atoms_near_the_least": 4, "near_means_within_angstrom": 0.35}, "Ni–La": {"least_angstrom": 2.76, "mean_angstrom": 3.05, "film_atoms": 7, "film_atoms_near_the_least": 5, "near_means_within_angstrom": 0.35}}, "in_the_top_angstrom_of_a_cell_of_the_bare_face": "1 O and 1 La", "area_angstrom2": 40.1, "film_principal_strains": [0.0493, 0.0493], "angle_as_laid_between_film_shortest_in_plane_bond_and_face_shortest_repeat_degrees": 10.9, "k_mesh": [4, 4, 1], "electron_barrier_with_HSE06_edges_eV": 1.86, "ceramic_HSE06_gap_on_its_mesh_eV": 5.29, "barrier_range_over_the_middle_atoms_eV": 0.31, "barrier_definition": "The bulk's HSE06 conduction edge, lined up on the electrostatic potential at the slab's middle atoms, less the slab's r²SCAN+rVV10 Fermi level. The range is the span of those atoms' line-ups. That span is between single sites of a thin, relaxed slab, and isn't the mean's error. In 173 test designs the innermost atoms alone moved the mean by at most about 0.25 eV.", "bulk_HSE06_and_r2SCAN_edges_seconds_on_16_CPUs": 53, "structure_relaxed_by_PET_MAD": {"cell_angstrom": [[-5.893, -3.402, 0.0], [0.0, -6.805, 0.0], [0.0, 0.0, 29.183]], "elements": ["O", "O", "O", "La", "La", "La", "O", "O", "O", "La", "La", "La", "O", "O", "O", "O", "O", "O", "La", "La", "La", "O", "O", "O", "La", "La", "La", "O", "O", "O", "Ni", "Ni", "Ni", "Ni", "Ni", "Ni", "Ni", "Ni", "Ni", "Ni", "Ni", "Ni", "Ni", "Ni", "Ni", "Ni", "Ni", "Ni", "Ni", "Ni", "Ni", "Ni", "Ni", "Ni", "Ni", "Ni", "Ni", "Ni"], "positions_angstrom": [[-3.923, -4.532, 5.5], [-1.959, -7.935, 5.5], [-5.888, -7.935, 5.5], [-1.947, -5.658, 6.103], [-5.876, -5.658, 6.103], [-3.911, -9.06, 6.103], [-3.948, -6.819, 7.606], [-1.983, -3.417, 7.606], [-0.019, -0.014, 7.606], [-3.925, -4.534, 9.084], [-1.96, -7.936, 9.084], [-5.889, -7.936, 9.084], [-1.964, -5.67, 9.743], [-0.0, -2.268, 9.743], [-3.929, -2.268, 9.743], [-3.921, -4.545, 11.578], [-1.944, -7.932, 11.528], [-0.029, -4.523, 11.523], [-1.958, -5.692, 12.181], [-5.895, -5.677, 12.18], [-3.942, -2.233, 12.184], [-3.958, -6.9, 13.706], [-1.979, -3.331, 13.802], [0.051, -6.712, 13.739], [-3.929, -4.496, 15.111], [-1.976, -1.174, 15.33], [-0.034, -4.533, 15.26], [-2.046, -5.692, 15.822], [0.095, -2.222, 15.838], [-3.994, -2.281, 16.218], [-6.034, -9.777, 17.938], [-4.268, -7.842, 17.792], [-8.442, -9.19, 17.679], [-6.86, -7.303, 17.956], [-5.286, -12.254, 17.693], [-9.372, -13.575, 17.803], [-7.687, -11.66, 18.041], [-7.443, -10.16, 19.804], [-5.707, -8.279, 19.792], [-4.039, -6.343, 19.642], [-8.322, -7.793, 19.74], [-6.536, -12.664, 19.817], [-4.892, -10.772, 19.741], [-9.126, -12.185, 19.822], [-8.822, -10.712, 21.682], [-7.138, -8.768, 21.682], [-5.455, -6.824, 21.682], [-3.771, -4.88, 21.682], [-7.98, -13.142, 21.682], [-6.297, -11.198, 21.682], [-4.613, -9.254, 21.682], [-6.016, -9.74, 23.683], [-4.332, -7.796, 23.683], [-8.542, -9.254, 23.683], [-6.858, -7.31, 23.683], [-5.174, -12.17, 23.683], [-9.383, -13.629, 23.683], [-7.7, -11.684, 23.683]]}, "structure_relaxed_by_DFT": {"cell_angstrom": [[-5.893, -3.402, 0.0], [0.0, -6.805, 0.0], [0.0, 0.0, 29.183]], "elements": ["O", "O", "O", "La", "La", "La", "O", "O", "O", "La", "La", "La", "O", "O", "O", "O", "O", "O", "La", "La", "La", "O", "O", "O", "La", "La", "La", "O", "O", "O", "Ni", "Ni", "Ni", "Ni", "Ni", "Ni", "Ni", "Ni", "Ni", "Ni", "Ni", "Ni", "Ni", "Ni", "Ni", "Ni", "Ni", "Ni", "Ni", "Ni", "Ni", "Ni", "Ni", "Ni", "Ni", "Ni", "Ni", "Ni"], "positions_angstrom": [[-3.923, -4.532, 5.5], [-1.959, -7.935, 5.5], [-5.888, -7.935, 5.5], [-1.947, -5.658, 6.103], [-5.876, -5.658, 6.103], [-3.911, -9.06, 6.103], [-3.948, -6.819, 7.606], [-1.983, -3.417, 7.606], [-0.019, -0.014, 7.606], [-3.925, -4.534, 9.084], [-1.96, -7.936, 9.084], [-5.889, -7.936, 9.084], [-1.964, -5.67, 9.743], [0.0, -2.268, 9.743], [-3.929, -2.268, 9.743], [-3.923, -4.556, 11.576], [-1.947, -7.931, 11.519], [-0.036, -4.521, 11.516], [-1.954, -5.697, 12.189], [-5.902, -5.675, 12.187], [-3.944, -2.237, 12.177], [-3.976, -6.939, 13.666], [-1.996, -3.323, 13.74], [0.048, -6.713, 13.672], [-3.937, -4.49, 15.057], [-1.994, -1.176, 15.271], [-0.048, -4.523, 15.191], [-2.056, -5.702, 15.678], [0.087, -2.22, 15.717], [-4.025, -2.28, 16.117], [-6.022, -9.761, 17.907], [-4.26, -7.843, 17.781], [-8.45, -9.205, 17.653], [-6.85, -7.303, 17.938], [-5.251, -12.237, 17.674], [-9.338, -13.572, 17.782], [-7.653, -11.666, 18.005], [-7.4, -10.174, 19.785], [-5.687, -8.269, 19.785], [-4.021, -6.333, 19.657], [-8.288, -7.794, 19.735], [-6.518, -12.664, 19.808], [-4.856, -10.748, 19.735], [-9.089, -12.17, 19.813], [-8.792, -10.71, 21.701], [-7.108, -8.766, 21.701], [-5.425, -6.822, 21.701], [-3.741, -4.878, 21.701], [-7.95, -13.14, 21.701], [-6.267, -11.196, 21.701], [-4.583, -9.252, 21.701], [-5.986, -9.738, 23.703], [-4.302, -7.794, 23.703], [-8.512, -9.252, 23.703], [-6.828, -7.308, 23.703], [-5.144, -12.168, 23.703], [-9.353, -13.627, 23.703], [-7.67, -11.682, 23.703]]}, "notes_on_the_results": {"warnings": ["The ceramic's top, from which the height is taken, is at its highest O, and 0.34 Å above the bare face's. Of the atoms in its outer 1 Å, 1 of 3 O has risen by 0.34 Å, 1 of 3 La has risen by 0.10 Å and 1 of 3 La has sunk by 0.11 Å. The rest have kept their heights within 0.1 Å."]}, "run_times": ["search of a film's placings with PET-MAD (58 atoms): 39 s on 16 vCPUs (AMD EPYC).", "r²SCAN+rVV10 relaxation of a slab, 5 runs (28 to 58 atoms): 58 to 347 s each on 16 vCPUs (AMD EPYC, Intel Xeon).", "r²SCAN+rVV10 levels of a slab (58 atoms): 89 s on 16 vCPUs (AMD EPYC)."]}